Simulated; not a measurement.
{"formula": "BiScIn2S6", "space_group": "P2_1/m", "property": "Bader charges", "method": {"name": "r²SCAN+rVV10, with Bader's analysis of the density", "program": "our DFT code", "known_error": "In our tests on over 100 crystals, our DFT code's and VASP's mean charges of an element differed by 0.01 e in the median, and by about 0.3 e at most, in perchlorates, where our DFT code's match a calculation with all the electrons."}, "notes": ["Sites are numbered by element in the order of the structure's list, and are given only where an element's atoms differ by 0.05 e or more.", "A Bader charge is not an oxidation state: in a salt it's usually smaller, and in an alloy it also counts how the atoms share the space.", "Our own script averages the atoms' charges, and gives any maximum of the density on a bond between two like atoms of a non-metal or metalloid to those atoms.", "The values leave out spin–orbit coupling.", "The remaining notes are on the crystal's structure and ground state.", "Without spin–orbit coupling, the gap in r²SCAN+rVV10 of a compound of Pb, Bi or Po can be far wider than the real one, as it is in PbTe and Bi₂Te₃.", "With spin–orbit coupling a gap in r²SCAN+rVV10 is usually too narrow, so it needn't be nearer the real one than the gap without."], "caution": "The crystal's structure or ground state is in some doubt; see the notes after the results.", "values": {"mean_charges_e": {"Bi": 1.37, "Sc": 1.87, "In": 1.44, "S": -1.02}, "charges_of_unlike_sites_e": {"S1": -1.19, "S2": -1.07, "S3": -1.0, "S4": -1.13, "S5": -0.78, "S6": -0.95}, "mean_basin_volumes_Å3": {"Bi": 22.7, "Sc": 10.6, "In": 15.1, "S": 28.6}}, "structure": {"cell": {"a": 11.284, "b": 3.818, "c": 12.759, "beta": 115.91}, "sites": [["Bi", "2e", 0.2114, 0.25, 0.1094], ["Sc", "2e", 0.1802, 0.25, 0.6107], ["In", "2e", 0.5974, 0.25, 0.1416], ["In", "2e", 0.9804, 0.25, 0.752], ["S", "2e", 0.0183, 0.25, 0.3935], ["S", "2e", 0.2332, 0.25, 0.8258], ["S", "2e", 0.5734, 0.25, 0.9182], ["S", "2e", 0.6722, 0.25, 0.3698], ["S", "2e", 0.7435, 0.25, 0.7293], ["S", "2e", 0.9682, 0.25, 0.0921]], "relaxed_in": "r²SCAN+rVV10", "starting_structure": "a calculated one from the Open Quantum Materials Database"}, "ground_state": {"method": "r²SCAN+rVV10", "program": "our DFT code", "energy_above_hull_meV_per_atom": 76, "magnetic_order": "none"}, "notes_on_the_results": {"notes": ["The basins leave out 5% of the cell, where the density is under 0.001 electrons per bohr³.", "The remaining notes are on the crystal's structure and ground state.", "The crystal's relaxation moved far from the starting structure."]}, "run_times": {"this_property": ["Our DFT code, r²SCAN+rVV10 single point with Bader charges (20 atoms, 84 k-points): 22 s on 16 vCPUs (AMD EPYC)."]}}